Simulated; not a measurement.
{"formula": "VRh2Cu", "space_group": "P4/mmm", "property": "relaxed structure and formation energy", "method": {"name": "r²SCAN", "program": "dft", "known_error": "On alloys and other crystals with few anions or none in our tests, it missed measured formation enthalpies by 0.05 eV per atom and volumes by 1.5% on average. Its competing phases and elements may have used any of our builds. Put on one zero, their energies agreed within 0.13 meV per atom in nine of ten, but about one magnetic run in fifty ended in another state."}, "notes": ["A learned potential took the relaxation's first steps, and DFT finished it. No distortion of lower symmetry was looked for, except any that an order of spins or orbitals brings, so the crystal may be unstable against one.", "The hull is built from a list of measured and predicted phases of these elements, in the same method. Most of those were relaxed by a learned potential and then loosely by DFT, which in a few left the potential's cell as it was.", "In our tests the cohesive energies of 22 transition metals missed by 0.4 eV per atom on average, and a compound carries its elements' errors in proportion.", "The states at the Fermi level are averaged over about 0.1 eV.", "The formation energy is relative to bcc V, fcc Rh and fcc Cu."], "structure": {"cell": {"a": 3.049, "c": 5.625}, "sites": [["V", "1a", 0, 0, 0], ["Rh", "2h", 0.5, 0.5, 0.2455], ["Cu", "1b", 0, 0, 0.5]], "relaxed_in": "r²SCAN", "before_relaxation": {"source": "a calculated one from the Alexandria database", "space_group": "P4/mmm", "cell": {"a": 3.085, "c": 5.683}, "sites": [["V", "1a", 0, 0, 0], ["Rh", "2h", 0.5, 0.5, 0.2451], ["Cu", "1b", 0, 0, 0.5]]}}, "values": {"formation_energy_eV_per_atom": -0.298, "energy_above_hull_meV_per_atom": 36, "cohesive_energy_eV_per_atom": 5.16, "band_gap_eV": 0.0, "states_at_fermi_level_per_eV_per_atom": 0.59, "unenhanced_sommerfeld_coefficient_mJ_per_K2_per_mol_of_atoms": 1.39, "density_g_per_cm3": 10.17, "volume_Å3_per_atom": 13.07, "magnetic_order": "none", "dimensions_of_bonding": 3, "is_polar": false, "nearest_neighbours_Å": {"V–Rh": 2.56, "Rh–Cu": 2.59}, "neighbours": {"V": "8 Rh at 2.56 Å, 2 Cu at 2.81 Å and 4 V at 3.05 Å", "Rh": "4 V at 2.56 Å, 4 Cu at 2.59 Å and 6 Rh (1 at 2.76, 1 at 2.86 and 4 at 3.05 Å)", "Cu": "8 Rh at 2.59 Å, 2 V at 2.81 Å and 4 Cu at 3.05 Å"}, "lowest_mixture_of_other_formulas": [{"formula": "VRh3", "space_group": "P6_3/mmc", "share_of_atoms": 0.5, "formation_energy_eV_per_atom": -0.424, "structure_is_from": "the Materials Project"}, {"formula": "VRh", "space_group": "Cmmm", "share_of_atoms": 0.25, "formation_energy_eV_per_atom": -0.442, "structure_is_from": "the Materials Project"}, {"formula": "Cu", "share_of_atoms": 0.25}], "energy_above_that_mixture_meV_per_atom": 25}, "notes_on_the_results": {"notes": ["The crystal lies 36 meV per atom above another structure of this formula, one from Alexandria in space group Pmmn. That structure has a formation energy of −0.333 eV per atom and 12.9 Å³ per atom, and is listed with 8 atoms in its primitive cell. On its own mesh of k-points, that structure's gap is zero in r²SCAN.", "The VRh₃ in the mixture lies 9 meV per atom below a measured form, which is in space group Pm-3m (COD 1523066).", "No lower state came from starting with parallel or opposed spins. The first, coarse run had moments, which died in the relaxation."]}, "run_times": {"relaxation_and_ground_state": ["The learned potential PET-OMat, first guess at the structure, which DFT may not use (4 atoms): 8 s on 4 vCPUs (AMD EPYC).", "r²SCAN single point, 13 runs: from 7 s (4 atoms, 810 k-points, light settings) to 37 s (8 atoms, 500 k-points, spin-polarised, light settings) on 4 vCPUs (Intel Xeon), summing to 3.6 min.", "r²SCAN relaxation, 2 runs (4 atoms, 720 k-points, spin-polarised, 6 steps): 23 to 30 s each on 4 vCPUs (Intel Xeon).", "r²SCAN relaxation (4 atoms, 3,872 k-points, 5 steps): 5 s on 16 vCPUs (AMD EPYC).", "r²SCAN single point with band energies (4 atoms, 810 k-points, bands at 342 k-points): 11 s on 4 vCPUs (Intel Xeon).", "Together these used 21 vCPU-minutes."]}}